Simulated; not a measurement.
{"formula": "Rb2PtBr3Cl", "space_group": "Amm2", "property": "effective masses", "method": {"name": "r²SCAN+rVV10 without spin–orbit coupling or phonons, as the bare bands' conductivity masses, averaged over each edge's carriers at 300 K", "program": "The DFT code and BoltzTraP2 26.3.1"}, "notes": ["A carrier's mass is the harmonic mean over directions.", "The distance to the next band is the least at one k-point, among the states within 0.1 eV of the edge.", "Spin–orbit coupling on its heavy atoms can change the masses markedly.", "Coordinates of k are in the reciprocal axes of the conventional cell.", "The remaining notes are on the crystal's structure and ground state.", "In our tests on compounds of Rh, Ir, Pd, Pt or Au with oxygen or a halogen, the gap in r²SCAN+rVV10 was typically 30 to 50% narrower than HSE06's, which may itself be too wide.", "With spin–orbit coupling a gap in r²SCAN+rVV10 is usually too narrow, so it needn't be nearer the real one than the gap without."], "caution": "Some of these results are doubtful; see the notes after them.", "values": {"electron_mass_mₑ": 0.79, "electron_masses_by_direction_mₑ": {"along b": 0.5, "along c": 0.61, "along a": 6.3}, "electron_density_of_states_mass_mₑ": 1.2, "effective_density_of_conduction_states_at_300_K_per_cm3": 3.2e+19, "conduction_bottom_at": "zone-boundary point k = (0, 0, 1)", "distance_to_the_next_conduction_band_eV": 3.3, "hole_mass_mₑ": 7.0, "hole_masses_by_direction_mₑ": {"along a": 2.8, "along c": 30, "along b": 34}, "hole_density_of_states_mass_mₑ": 8.9, "effective_density_of_valence_states_at_300_K_per_cm3": 6.6e+20, "valence_top_at": "zone-boundary point k = (0, 0, 1)", "distance_to_the_next_valence_band_eV": 0.04}, "structure": {"cell": {"a": 4.458, "b": 10.141, "c": 10.671}, "sites": [["Rb", "4d", 0, 0.2398, 0], ["Pt", "2b", 0.5, 0, 0.2498], ["Br", "2b", 0.5, 0, 0.4782], ["Br", "4e", 0.5, 0.2419, 0.2496], ["Cl", "2b", 0.5, 0, 0.0315]], "relaxed_in": "r²SCAN+rVV10", "starting_structure": "a calculated one from the Open Quantum Materials Database"}, "ground_state": {"method": "r²SCAN+rVV10", "program": "dft", "energy_above_hull_meV_per_atom": 48, "magnetic_order": "none"}, "notes_on_the_results": {"on_the_method": {"known_error": "We have no test on bands as narrow as its holes', whose masses depend strongly on the functional, and whose real carriers often hop as small polarons."}}, "run_times": {"this_property": ["r²SCAN+rVV10 single point with band energies, 2 runs (7 atoms, 45 k-points): 12 s (bands at 9 k-points) and 27 s (bands at 47 k-points) on 4 vCPUs (Intel Xeon).", "r²SCAN+rVV10 single point with band energies, 4 runs (7 atoms, 45 k-points): from 8 s (bands at 236 k-points) to 24 s (bands at 320 k-points) on 16 vCPUs, summing to 63 s.", "BoltzTraP2, band interpolation and Boltzmann transport (7 atoms, 5 bands, 469 irreducible k-points): 14 s on 4 vCPUs (AMD EPYC).", "Together these used 20 vCPU-minutes."]}}